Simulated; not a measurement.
{"formula": "Mn2GeS4", "space_group": "Fd-3m", "property": "band gap", "method": {"name": "HSE06, without phonons or spin–orbit coupling", "program": "dft", "known_error": "In our tests on eight chalcogenides of divalent manganese, HSE06 missed the measured gap by 0.3 eV on average, and was about 1 eV too narrow in the one oxide."}, "notes": ["Whether the gap is direct is judged in the zone of the magnetic cell, which is twice as large as the crystal's primitive cell and folds its bands.", "HSE06 can hold up moments and open a false gap in a compound that is really a metal, as many with one d electron or a mixed valence are.", "The remaining notes are on the crystal's structure and ground state.", "r²SCAN can give a metal moments that are too large, or that the real one lacks, and can choose the wrong order."], "caution": "The crystal's structure or ground state is in some doubt; see the notes after the results.", "values": {"band_gap_eV": 0.48, "gap_type": "direct", "least_direct_gap_eV": 0.48}, "structure": {"origin_choice": 2, "cell": {"a": 10.283}, "sites": [["Mn", "16c", 0, 0, 0], ["Ge", "8b", 0.375, 0.375, 0.375], ["S", "32e", 0.2475, 0.2475, 0.2475]], "relaxed_in": "r²SCAN", "starting_structure": "a calculated one from the Alexandria database"}, "ground_state": {"method": "r²SCAN", "program": "dft", "energy_above_hull_meV_per_atom": 74, "band_gap_eV": 0.0, "magnetic_order": "antiferromagnetic"}, "notes_on_the_results": {"notes": ["The remaining notes are on the crystal's structure and ground state.", "Another structure of this formula, in space group Pnma, lies 74 meV per atom below the crystal.", "The ground state's bands, in r²SCAN, touch or overlap only slightly, and that functional can close a real gap."]}, "run_times": {"this_property": ["HSE06 single point with band energies, 3 runs (28 atoms, 32 k-points, spin-polarised): from 1.7 min to 2.1 min (both of those: bands at 4 k-points) on 32 vCPUs (AMD EPYC), summing to 5.6 min.", "PBEsol+U single point, 2 runs (28 atoms, 4 k-points, spin-polarised): 9 to 12 s each on 4 vCPUs (AMD EPYC).", "PBEsol+U search for the lowest filling of the orbitals (28 atoms, 4 k-points, spin-polarised, light settings): 24 s on 4 vCPUs (AMD EPYC).", "Together these used 3.0 vCPU-hours."]}}